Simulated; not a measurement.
{"formula": "Hf2Co2Ga", "space_group": "Immm", "property": "Bader charges", "method": {"name": "r²SCAN, with Bader's analysis of the density", "program": "our DFT code", "known_error": "In our tests on over 100 crystals, our DFT code's and VASP's mean charges of an element differed by 0.01 e in the median, and by about 0.3 e at most, in perchlorates, where our DFT code's match a calculation with all the electrons."}, "notes": ["A Bader charge is not an oxidation state: in a salt it's usually smaller, and in an alloy it also counts how the atoms share the space.", "Our own script averages the atoms' charges, and gives any maximum of the density on a bond between two like atoms of a non-metal or metalloid to those atoms.", "Electrons between the atoms, as in an electride, count as an atom's unless the density has a maximum there.", "The values leave out spin–orbit coupling.", "The remaining notes are on the crystal's structure and ground state.", "r²SCAN puts the magnetic metals Cr, Fe and Co too low in energy beside many of their compounds, so one that has been made can seem unstable, most of all where that element is among its competing phases.", "r²SCAN can give a metal moments that are too large, or that the real one lacks, and can choose the wrong order."], "values": {"mean_charges_e": {"Hf": 1.44, "Co": -1.2, "Ga": -0.48}, "mean_basin_volumes_Å3": {"Hf": 14.5, "Co": 16.2, "Ga": 16.3}}, "structure": {"cell": {"a": 4.014, "b": 5.094, "c": 7.609}, "sites": [["Hf", "4i", 0, 0, 0.293], ["Co", "4g", 0, 0.2822, 0], ["Ga", "2b", 0, 0.5, 0.5]], "relaxed_in": "r²SCAN", "starting_structure": "a calculated one, made by putting other elements into a structure from the Materials Project or the Crystallography Open Database and relaxing it with the learned potential PET-OMat"}, "ground_state": {"method": "r²SCAN", "program": "our DFT code", "energy_above_hull_meV_per_atom": 78, "magnetic_order": "ferromagnetic"}, "run_times": {"this_property": ["Our DFT code, r²SCAN single point with Bader charges (5 atoms, 1,440 k-points, spin-polarised): 2.6 min on 4 vCPUs (AMD EPYC)."]}}